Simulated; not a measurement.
{"formula": "Fr2K4Fe2O5", "space_group": "C2/m", "property": "Bader charges", "method": {"name": "r²SCAN+U (U = 2.5 eV on Fe), with Bader's analysis of the density", "program": "our DFT code", "known_error": "In our tests on over 100 crystals, our DFT code's and VASP's mean charges of an element differed by 0.01 e in the median, and by about 0.3 e at most, in perchlorates, where our DFT code's match a calculation with all the electrons."}, "notes": ["A Bader charge is not an oxidation state: in a salt it's usually smaller, and in an alloy it also counts how the atoms share the space.", "Our own script averages the atoms' charges, and gives any maximum of the density on a bond between two like atoms of a non-metal or metalloid to those atoms.", "The values leave out spin–orbit coupling.", "The remaining notes are on the crystal's structure and ground state.", "Nearly all the compounds of Fr from which the hull is built are copies of like elements' compounds, so a missing competing phase is likelier than usual.", "In our tests on oxides, the gap in r²SCAN with a U missed measured ones by 0.5 eV on average, and was about as often too wide as too narrow.", "r²SCAN+U can choose the wrong magnetic order, or give one to a crystal that really has none."], "caution": "The crystal's structure or ground state is in some doubt; see the notes after the results.", "values": {"mean_charges_e": {"Fr": 0.77, "K": 0.8, "Fe": 1.13, "O": -1.4}, "mean_basin_volumes_Å3": {"Fr": 38.7, "K": 19.7, "Fe": 16.1, "O": 18.6}}, "structure": {"cell": {"a": 7.106, "b": 11.266, "c": 7.027, "beta": 91.36}, "sites": [["Fr", "4i", 0.3251, 0, 0.7017], ["K", "4g", 0, 0.2391, 0], ["K", "4h", 0, 0.2222, 0.5], ["Fe", "4i", 0.195, 0, 0.1922], ["O", "2a", 0, 0, 0], ["O", "8j", 0.2161, 0.3514, 0.7315]], "relaxed_in": "r²SCAN+U (U = 2.5 eV on Fe)", "starting_structure": "a guess, made by putting other elements into another crystal's structure, with its cell estimated from like compounds, by learned potentials and a fit to DFT's volumes"}, "ground_state": {"method": "r²SCAN+U", "program": "our DFT code", "energy_above_hull_meV_per_atom": 0, "magnetic_order": "antiferromagnetic"}, "notes_on_the_results": {"notes": ["The remaining notes are on the crystal's structure and ground state.", "The lowest calculated mixture of competing phases rests on the fitted energy of Fe, with which that metal's compounds are usually off by 0.1 eV for each of its atoms, and seldom by over 0.3. Alloys and other metal-rich compounds of Fe are left out in r²SCAN+U, and one of them might lower the mixture."]}, "run_times": {"this_property": ["Our DFT code, r²SCAN+U single point with Bader charges (13 atoms, 128 k-points, spin-polarised): 48 s on 16 vCPUs (Intel Xeon)."]}}